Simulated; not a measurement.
{"formula": "Na3OCl", "space_group": "Pm-3m", "property": "point defect", "of": {"defect": "interstitial Na"}, "method": {"name": "r²SCAN supercell at one k-point, searched from several starting structures in PBEsol, corrected for its size, and set against HSE06's band edges", "program": "VASP 6.6.1, with our DFT code for the band edges and the permittivity, and pydefect 0.10.1 for the correction"}, "notes": ["Charges from +1 to −1 were calculated, in a supercell of 50 atoms whose images lie 10.0 Å apart. There, at one mean-value k-point, away from Γ, VASP relaxed eight defect structures with PBEsol, and then, with r²SCAN, the best at each charge that the defect held. A relaxation stops, often at its first step in the second functional, once it is predicted to gain under 4 meV more in the first or 8 meV in the second, and that gain is counted. One that runs out of steps may have up to 50 meV left. The size correction (after Kumagai and Oba) uses a static permittivity of 14.5.", "Only its likeliest places were calculated, so a lower one may have been missed. Only the nearest neighbours are listed, so longer bonds may be left out. HSE06 often makes so wide a gap too narrow, by a few tenths of an eV or, in the widest, by over 2 eV, so levels may lie further from one edge or both than is given, and one just inside the true gap may be missed. The edges' error also passes into the formation energies of charged states, and of those with a shallow or localised carrier.", "The remaining notes are on the crystal's structure and ground state.", "The gap in r²SCAN is typically 20 to 30% too narrow, by our tests."], "caution": "Some of these results are doubtful; see the notes after them.", "values": {"host_band_gap_eV": 3.58, "stable_charges": [1, 0], "transition_levels": [{"charges": "+1/0", "above_valence_band_eV": 3.56, "below_conduction_band_eV": 0.02, "kind": "shallow donor"}], "formation_energy_with_fermi_level_at_valence_band_top_eV": {"+1": -2.06, "0": 1.5}, "formation_energy_with_fermi_level_in_mid_gap_eV": -0.27, "growth_for_these_energies": {"favours_the_defect": "most", "chemical_potentials_from_elements_at_0_K_eV": {"Na": 0.0}, "in_equilibrium_with": ["the phases into which the crystal would decompose, in its place", "elemental Na"]}, "opposite_growth": {"chemical_potentials_from_elements_at_0_K_eV": {"Na": -1.48}, "in_equilibrium_with": ["the phases into which the crystal would decompose, in its place", "O₂ gas at 1000 K and 1 bar", "solid Na₂O from the Materials Project"], "adds_to_formation_energy_eV": 1.48}}, "structure": {"cell": {"a": 4.466}, "sites": [["Na", "3c", 0, 0.5, 0.5], ["O", "1b", 0.5, 0.5, 0.5], ["Cl", "1a", 0, 0, 0]], "relaxed_in": "r²SCAN", "starting_structure": "a measured one from the Crystallography Open Database"}, "ground_state": {"method": "r²SCAN", "program": "our DFT code", "energy_above_hull_meV_per_atom": 7, "magnetic_order": "none"}, "notes_on_the_results": {"notes": ["Aligned by the mean electrostatic potential, HSE06's valence-band top lies 0.78 eV below r²SCAN's, and its conduction-band bottom 0.09 eV above r²SCAN's, whose gap is 2.71 eV with the supercell's settings. Unless it is said below, a deep level stays put while those edges move, so its depth changes by that edge's shift.", "The level (+1/0) is shallow: no deeper state of its electron was found by a search that began in PBEsol, and a hydrogen-like model with a calculated band mass of 0.39 free-electron masses binds it by roughly 0.025 eV.", "At a charge of +1, it has 2 O at 2.34 to 2.38 Å, 3 Na at 2.41 to 2.85 Å and 2 Cl at 2.65 Å, and one Na atom has moved 1.1 Å away from it.", "These energies put the crystal 7 meV per atom above its competing phases of other formulas, which is within the functional's error, so it is taken as level with them, which narrows the chemical potentials' range or fixes them.", "With the Fermi level at the valence-band top, the formation energy is 6.64 eV at a charge of −1. By these runs that charge is never stable, and in a larger cell the defect may not keep it.", "Cl₂ and O₂ are taken as no richer than at 1000 K and 1 bar, and all else is at 0 K. With the Fermi level less than 2.06 eV above the valence-band top its energy is below zero, so it would form until it had pushed the Fermi level back.", "Another form of this crystal is 3 meV per atom lower, so this one may be unstable to a distortion that this supercell can't hold."], "on_the_method": {"known_error": "This sort of defect wasn't checked systematically, but donors' levels deeper than 0.1 eV were 0.4 eV from measured ones on average, and anion vacancies' 0.6 eV; formation energies were 0.5 eV off for Schottky and Frenkel pairs, nearly all in halides, and a like calculation of neutral oxygen vacancies was 0.8 eV off."}}, "run_times": {"this_property": ["Our DFT code, r²SCAN single point, 2 runs (5 atoms): 3 s (500 k-points) and 4 s (5×5×5 k-mesh) on 4 vCPUs (Intel Xeon).", "Our DFT code, HSE06 single point with band energies (5 atoms, 5×5×5 k-mesh, bands at 2 k-points): 6 s on 16 vCPUs (AMD EPYC).", "Our DFT code, r²SCAN single point with band energies (5 atoms, 256 k-points, bands at 4 k-points): 5 s on 4 vCPUs (Intel Xeon).", "Our DFT code, r²SCAN DFPT Γ-point phonons, permittivity and Born charges with their ground state (5 atoms, 256 k-points, further k-points of its own for the field's response): 31 s on 4 vCPUs (AMD EPYC).", "pydefect, finite-size charge corrections, 7 runs: 2 to 3 s each on 4 vCPUs, summing to 16 s.", "Its runs, timed or not, include those on the perfect crystal, and any on an element, but not those behind its hull of competing phases."]}}